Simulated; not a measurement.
{"formula": "SiP", "space_group": "Cmc2_1", "property": "Seebeck coefficient against doping and temperature", "of": {"carriers": "electrons"}, "method": {"name": "Boltzmann equation at a constant relaxation time, on HSE06's bands with spin–orbit coupling, as our own script fitted them to its levels and r²SCAN's", "program": "The DFT code and BoltzTraP2 26.3.1", "known_error": "In our only tests with gaps over 1 eV in r²SCAN, on three oxides and TiCoSb, whose gaps reach 2.2 eV, it fell short of all 14 measured coefficients, typically by a third. Our checks add no k-points between the lines that a note describes, so a value can occasionally be off by several times what they show, above all where many bands cross near an edge, as in a supercell."}, "notes": ["Each mass is that of one parabolic band with as many electrons and the same conductivity or Seebeck coefficient.", "The values without an axis are for grains of all orientations side by side.", "While one sign of carrier conducts, the coefficient depends on how the relaxation time changes with energy, and not on its length. The second set of values has scattering in proportion to the density of states, which in doped crystals missed measurements by more, nearly always falling short, and sometimes had the wrong sign.", "The highest power factor is sought among the dopings of 10¹⁷ to 10²¹ per cm³ that give the coefficient the carriers' own sign, and leave the Fermi level within 0.5 eV of the gap.", "Doping only moves the Fermi level in the static crystal's bands, which is crude at 10²¹ per cm³. Phonon drag and polarons are left out, and whether the crystal can be so doped or so heated isn't calculated.", "The remaining notes are on the crystal's structure and ground state.", "The gap in r²SCAN+rVV10 is typically 20 to 30% too narrow, by our tests."], "values": {"net_doping_per_cm3": [1e+18, 1e+19, 1e+20, 1e+21], "seebeck_coefficient_microvolt_per_K": {"300 K": [-571, -375, -191, -58], "600 K": [-669, -471, -277, -105], "900 K": [-721, -522, -326, -143]}, "seebeck_coefficient_with_scattering_by_density_of_states_microvolt_per_K": {"300 K": [-495, -300, -130, -22], "600 K": [-596, -399, -208, -56], "900 K": [-654, -456, -261, -92]}, "seebeck_coefficient_by_axis_microvolt_per_K": {"a": {"300 K": [-582, -385, -197, -67], "600 K": [-681, -483, -288, -119], "900 K": [-735, -537, -341, -158]}, "b": {"300 K": [-573, -376, -193, -54], "600 K": [-666, -468, -273, -94], "900 K": [-712, -514, -316, -130]}, "c": {"300 K": [-538, -342, -164, -26], "600 K": [-629, -431, -237, -62], "900 K": [-674, -476, -279, -93]}}, "conductivity_over_relaxation_time_1e18_per_ohm_m_s": {"300 K": [0.06, 0.6, 6.2, 58], "600 K": [0.059, 0.59, 5.9, 51], "900 K": [0.053, 0.53, 5.2, 46]}, "conductivity_over_relaxation_time_by_axis_1e18_per_ohm_m_s": {"a": {"300 K": [0.084, 0.84, 9.1, 92], "600 K": [0.089, 0.89, 9.0, 85], "900 K": [0.085, 0.85, 8.5, 79]}, "b": {"300 K": [0.066, 0.66, 6.9, 65], "600 K": [0.065, 0.65, 6.5, 55], "900 K": [0.056, 0.56, 5.6, 47]}, "c": {"300 K": [0.03, 0.3, 2.8, 16], "600 K": [0.022, 0.22, 2.1, 13], "900 K": [0.016, 0.16, 1.6, 11]}}, "undoped_seebeck_coefficient_microvolt_per_K": {"900 K": -632}, "undoped_seebeck_coefficient_with_scattering_by_density_of_states_microvolt_per_K": {"900 K": -424}, "undoped_seebeck_coefficient_by_axis_microvolt_per_K": {"a": {"900 K": -822}, "b": {"900 K": -966}, "c": {"900 K": 307}}, "undoped_conductivity_over_relaxation_time_1e18_per_ohm_m_s": {"900 K": 0.00014}, "undoped_conductivity_over_relaxation_time_by_axis_1e18_per_ohm_m_s": {"a": {"900 K": 0.0002}, "b": {"900 K": 0.00012}, "c": {"900 K": 8.4e-05}}, "undoped_carriers_of_each_sign_per_cm3": {"900 K": 1900000000000000.0}, "fermi_level_above_the_conduction_band_bottom_eV": {"300 K": [-0.1, -0.03, 0.04, 0.19], "600 K": [-0.26, -0.14, -0.01, 0.17], "900 K": [-0.45, -0.27, -0.09, 0.14]}, "conductivity_mass_in_electron_masses": {"300 K": [0.47, 0.47, 0.45, 0.49], "600 K": [0.48, 0.48, 0.48, 0.55], "900 K": [0.54, 0.54, 0.54, 0.62]}, "seebeck_mass_in_electron_masses": {"300 K": [1.8, 1.8, 1.9, 2.0], "600 K": [1.9, 1.9, 2.0, 1.9], "900 K": [1.9, 1.9, 1.9, 1.9]}, "highest_power_factor_over_relaxation_time_1e10_W_per_m_K2_s": {"300 K": 27, "600 K": 64, "900 K": 95}, "doping_at_that_power_factor_per_cm3": {"300 K": 4e+20, "600 K": 5e+20, "900 K": 7e+20}, "seebeck_coefficient_at_that_power_factor_microvolt_per_K": {"300 K": -110, "600 K": -155, "900 K": -165}, "gap_of_these_bands_eV": 1.86}, "structure": {"cell": {"a": 3.518, "b": 20.508, "c": 13.829}, "sites": [["Si", "4a", 0, 0.0599, 0], ["Si", "4a", 0, 0.1707, 0.0416], ["Si", "4a", 0, 0.202, 0.6129], ["Si", "4a", 0, 0.205, 0.4438], ["Si", "4a", 0, 0.4326, 0.9288], ["Si", "4a", 0, 0.4356, 0.0981], ["P", "4a", 0, 0.0004, 0.6401], ["P", "4a", 0, 0.1138, 0.3521], ["P", "4a", 0, 0.2311, 0.9018], ["P", "4a", 0, 0.3106, 0.6423], ["P", "4a", 0, 0.3444, 0.1897], ["P", "4a", 0, 0.4589, 0.3993]], "relaxed_in": "r²SCAN+rVV10", "starting_structure": "a measured one from the Crystallography Open Database"}, "ground_state": {"method": "r²SCAN+rVV10", "program": "dft", "energy_above_hull_meV_per_atom": 0, "magnetic_order": "none"}, "notes_on_the_results": {"notes": ["The bands are r²SCAN's, corrected by a fit to HSE06's own levels at 48 k-points. Near the edges the fit misses a point that is left out of it by about 5 meV, on average.", "The bands have a gap of 1.86 eV, against a gap of 1.44 eV in r²SCAN with spin–orbit coupling.", "The sums count the calculated bands' states within 1.2 eV of the band edges, with BoltzTraP2's limit on the Fermi function's argument (fd._FD_XMAX) set to 60. For the second set, our script finds the mean squared velocity at each energy in bins of 0.005 meV, on up to eight randomly shifted k-meshes.", "BoltzTraP2 interpolated the bands from 644 k-points that symmetry leaves distinct, and misses further points near the edges by about 1 meV. The crystal's lattice planes lie up to 13.8 Å apart, so each k-point near a band edge was put on a line of 12 across the zone, at right angles to those planes. As a check, the sums were repeated with lines of half as many, and with a Fourier series that is smoother from one line to the next, each time with other random shifts. That changes the given tables of Seebeck coefficients and conductivities by 4% or less, with a coefficient's size taken as at least 86 μV/K and at most 500.", "The undoped values hang on the gap, and the coefficient above all on the assumption that electrons and holes have the same relaxation time. At 900 K they hold only for a perfect crystal, since a real one's defects can outnumber so few carriers. At 300 and 600 K so few carriers cross the gap that they aren't given."]}, "run_times": {"this_property": ["r²SCAN single point (24 atoms, 20 k-points): 20 s on 4 vCPUs (AMD EPYC).", "r²SCAN single point (24 atoms, 135 k-points): 18 s on 16 vCPUs (AMD EPYC).", "r²SCAN single point with band energies, 3 runs (24 atoms, 20 k-points): from 9 s (bands at 15 k-points) to 26 s (bands at 67 k-points) on 16 vCPUs (AMD EPYC), summing to 50 s.", "r²SCAN+SOC single point with band energies, 11 runs (24 atoms, 20 k-points): from 20 s (bands at 6 k-points) to 3.9 min (bands at 99 k-points) on 16 vCPUs, summing to 18 min.", "Gaussian-process model of a hybrid's correction to the bands, 4 runs: 3 to 4 s each on 4 vCPUs (AMD EPYC), summing to 15 s.", "HSE06+SOC single point with band energies, 3 runs (24 atoms, 10 k-points, light settings): from 7.9 min (bands at 12 k-points) to 12 min (bands at 18 k-points) on 16 vCPUs (AMD EPYC), summing to 28 min.", "BoltzTraP2, band interpolation and Boltzmann transport, 3 runs (24 atoms, 34 bands): from 22 s to 28 s (both of those: 644 irreducible k-points) on 4 vCPUs (Intel Xeon), summing to 75 s.", "Together these used 13 vCPU-hours."]}}